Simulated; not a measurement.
{"formula": "K3PO4", "space_group": "Pnma", "property": "elastic stiffness", "method": {"name": "r²SCAN, from the stresses under strains of about 1% with the atoms relaxed, at 0 K", "program": "dft", "known_error": "In our tests of r²SCAN on semiconductors and insulators without moments, the bulk modulus was typically 6% from the measured one (167 crystals), and the shear modulus 4%, mostly too high (57)."}, "notes": ["The constants are the independent ones, in Voigt's notation, with x along a and y in the plane of a and b.", "The first three moduli are a polycrystal's, as Hill's means of Reuss's and Voigt's bounds, and they give the sound speeds and the Debye temperature. The hydrostatic bulk modulus is a single crystal's, in the limit of zero pressure. The minimum conductivity is Cahill's estimate of what vibrations alone would carry in the same solid fully disordered, at high temperature, and isn't the crystal's.", "An elastically stable crystal can still have unstable vibrations.", "The remaining notes are on the crystal's structure and ground state.", "The gap in r²SCAN is typically 20 to 30% too narrow, by our tests."], "values": {"bulk_modulus_GPa": 42.7, "shear_modulus_GPa": 21.2, "young_modulus_GPa": 54.5, "poisson_ratio": 0.29, "elastically_stable": true, "elastic_constants_GPa": {"C11": 66.8, "C12": 28.9, "C13": 36.2, "C22": 65.4, "C23": 28.6, "C33": 65.0, "C44": 25.0, "C55": 21.9, "C66": 26.9}, "density_g_per_cm3": 2.63, "hydrostatic_bulk_modulus_GPa": 42.6, "bulk_modulus_bounds_GPa": [42.6, 42.7], "shear_modulus_bounds_GPa": [20.7, 21.7], "universal_anisotropy_index": 0.23, "bulk_over_shear_modulus": 2.01, "young_moduli_along_x_y_z_GPa": [43.5, 49.2, 42.2], "linear_compressibilities_along_x_y_z_per_TPa": [7.03, 8.88, 7.56], "longitudinal_sound_speed_km_per_s": 5.19, "transverse_sound_speed_km_per_s": 2.84, "mean_sound_speed_km_per_s": 3.16, "debye_temperature_K": 368, "minimum_lattice_thermal_conductivity_W_per_m_K": 0.92}, "measured": ["Measured: density 2.61 g/cm³.", "Measured: density 2.56 g/cm³ (298 K).", "Measured: density 2.564 g/cm³ (orthorhombic, 290 K, listed as specific gravity)."], "structure": {"cell": {"a": 11.17, "b": 8.066, "c": 5.95}, "sites": [["K", "4c", 0.0686, 0.25, 0.1349], ["K", "8d", 0.1438, 0.0079, 0.6955], ["P", "4c", 0.385, 0.25, 0.7837], ["O", "4c", 0.2675, 0.25, 0.9227], ["O", "4c", 0.4922, 0.25, 0.9506], ["O", "8d", 0.1096, 0.5922, 0.1359]], "relaxed_in": "r²SCAN", "starting_structure": "a calculated one from the Materials Project"}, "ground_state": {"method": "r²SCAN", "program": "dft", "energy_above_hull_meV_per_atom": 0, "magnetic_order": "none"}, "run_times": {"this_property": ["r²SCAN relaxation in a fixed cell for the elastic constants, 7 runs (32 atoms, 36 k-points): from 17 s (5 steps) to 24 s (2 steps) on 16 vCPUs, summing to 2.4 min."]}}